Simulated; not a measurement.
{"formula": "Tl2Cu2Hf3Se8", "space_group": "C2/m", "property": "band gap under pressure", "method": {"name": "r²SCAN+rVV10, from cells of slightly less and more volume with the shape and atoms relaxed, at 0 K", "program": "dft", "known_error": "In our tests of r²SCAN on nine mostly stiff crystals without moments, the gap's dE/d ln V was on average 1.0 eV from the measured one and its dE/dP 7 meV per GPa, though a soft crystal's error per GPa can be many times that."}, "notes": ["The slopes leave out spin–orbit coupling, which can change them.", "The remaining notes are on the crystal's structure and ground state.", "r²SCAN+rVV10 puts Cu's and Ag's filled d levels too high, so such a compound's gap is typically 0.6 to 1.1 eV too narrow, and can close."], "caution": "Some of these results are doubtful; see the notes after them.", "values": {"gap_slope_with_pressure_meV_per_GPa": -18.0, "gap_slope_with_log_volume_eV": 0.63, "least_direct_gap_slope_with_log_volume_eV": 0.45, "hydrostatic_bulk_modulus_GPa": 34.8}, "structure": {"cell": {"a": 14.462, "b": 3.8, "c": 14.325, "beta": 113.88}, "sites": [["Tl", "4i", 0.1676, 0, 0.8009], ["Cu", "4i", 0.4586, 0, 0.8025], ["Hf", "2a", 0, 0, 0], ["Hf", "4i", 0.1562, 0, 0.3802], ["Se", "4i", 0.1448, 0, 0.1901], ["Se", "4i", 0.2003, 0, 0.5807], ["Se", "4i", 0.3906, 0, 0.041], ["Se", "4i", 0.4814, 0, 0.6452]], "relaxed_in": "r²SCAN+rVV10", "starting_structure": "a calculated one from the Materials Project"}, "ground_state": {"method": "r²SCAN+rVV10", "program": "dft", "energy_above_hull_meV_per_atom": 0, "band_gap_eV": 0.79, "band_gap_with_spin_orbit_eV": 0.75, "magnetic_order": "none"}, "notes_on_the_results": {"notes": ["With 2% less and more volume (steps of 0.02 in ln V), and the shape and atoms relaxed, the pressure changes by +0.74 and −0.65 GPa, which is a bulk modulus of 34.8 GPa. Each 1% of volume changes a by 0.67%, b by 0.17% and c by 0.28%, and the angles too.", "The r²SCAN+rVV10 gap changes by −15 meV when squeezed and by +10 meV when stretched, so dE/d ln V is 0.63 eV and dE/dP is −18.0 meV per GPa.", "The least direct gap changes by −9 meV when squeezed and by +9 meV when stretched, so its dE/d ln V is 0.45 eV and its dE/dP is −13.0 meV per GPa.", "A slope of under 1 eV in the volume is within the method's error, so even its sign is unsure."]}, "run_times": {"this_property": ["r²SCAN+rVV10 relaxation in a fixed cell, 9 runs (15 atoms, 120 k-points): from 19 s (1 step) to 57 s (6 steps) on 16 vCPUs (AMD EPYC), summing to 5.1 min.", "r²SCAN+rVV10 single point with band energies, 3 runs (15 atoms, 80 k-points, bands at 38 k-points): 15 to 20 s each on 16 vCPUs (AMD EPYC), summing to 51 s.", "Together these used 95 vCPU-minutes."]}}